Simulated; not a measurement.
{"formula": "LaY2Se3", "space_group": "Immm", "property": "orbital make-up of the electronic states", "method": {"name": "r²SCAN+rVV10, with Löwdin's projections of the states", "program": "our DFT code", "known_error": "In our tests on 61 crystals, our DFT code and VASP agreed within 0.05 eV on a centre and 1 point on a share nine times in ten, but another choice of orbitals often changes a share by 10 to 60% of itself, and typically moves a centre by 0.1 eV, or by 0.3 for an early metal's d and 0.7 for a metal's p."}, "notes": ["Our DFT code projects the states on free atoms' orbitals, made orthogonal by Löwdin's method, and our own script averages over energy, so counts and shares are approximate.", "A shell's centre is the mean energy of the middle 80% of its filled states, over all its element's atoms, and its marks are the means around their 10% and 90% points. Its count includes its share of the bonds, so a formally empty shell has one too.", "Energies are from the Fermi level, and states are counted down to −12 eV, or −17 for La 5d, Y 4d and Se 4p. A shell may have gaps between its marks, so its centre is a mean and needn't be a level. Weight in a distant band can pull a mark far out, and the centre too.", "Densities of states are of both spins, and are converged to about 5%, except beside narrow peaks and in dips. Those at the Fermi level are averaged over about 0.1 eV, so beside a steep edge they take in its tail.", "The rest of the states lies in shells that aren't named, such as most elements' outer s, or in no orbital, as between the atoms. Most metals' empty p shells aren't projected on, so their neighbours' counts and shares take in part of that weight.", "The d shells of La and Y are wide enough to take in part of the neighbours' states, so their weight in the filled states and at the Fermi level can be too high.", "The f shell of La is empty in the free atom, so its count is mixed in from other states, and its weight in the filled states and at the Fermi level depends much on the projection.", "These states are calculated without spin–orbit coupling, which would split Se 4p."], "values": {"filled_shells": {"La 5d": {"electrons_per_atom": 2.3, "centre_eV": null, "lower_mark_eV": null, "upper_mark_eV": -0.3}, "La 4f": {"electrons_per_atom": 0.2, "centre_eV": -2.36, "lower_mark_eV": -5.2, "upper_mark_eV": -0.1}, "Y 4d": {"electrons_per_atom": 2.1, "centre_eV": null, "lower_mark_eV": null, "upper_mark_eV": -0.3}, "Se 4p": {"electrons_per_atom": 4.5, "centre_eV": -4.98, "lower_mark_eV": -6.1, "upper_mark_eV": -4.1}}, "states_at_the_fermi_level_per_eV_per_atom": 0.52, "mean_states_per_eV_per_atom_in_ranges_from_the_fermi_level": {"−1.5 to 0 eV": 0.31, "−0.3 to 0 eV": 0.48, "0 to 0.3 eV": 0.59, "0 to 1.5 eV": 0.83}, "shares_at_the_fermi_level_percent": {"Y 4d": 50, "La 5d": 28, "La 4f": 7, "Se 4p": 7, "the rest": 8}, "states_at_the_fermi_level_per_eV_per_atom_of_its_element": {"La 5d": 0.87, "La 4f": 0.22, "Y 4d": 0.79, "Se 4p": 0.073}}, "structure": {"cell": {"a": 4.111, "b": 5.87, "c": 12.487}, "sites": [["La", "2a", 0, 0, 0], ["Y", "4i", 0, 0, 0.3387], ["Se", "2d", 0.5, 0, 0.5], ["Se", "4j", 0.5, 0, 0.1782]], "relaxed_in": "r²SCAN+rVV10", "starting_structure": "a calculated one from the Alexandria database"}, "ground_state": {"method": "r²SCAN+rVV10", "program": "our DFT code", "energy_above_hull_meV_per_atom": 18, "magnetic_order": "none"}, "notes_on_the_results": {"notes": ["Part of La 5d lies far down, among the s bands, which pull its lower mark down to −10.3 eV, and can pull its centre too, which comes out at −3.52 eV, so neither is given as a value.", "Part of Y 4d lies far down, among the s bands, which pull its lower mark down to −10.2 eV, and can pull its centre too, which comes out at −3.64 eV, so neither is given as a value.", "Within 1.5 eV of the Fermi level the density of states, per eV and atom and averaged over about 0.1 eV, is highest (1.86) at the upper end of that range. Within 1.5 eV of the Fermi level it is lowest (0.13) at the lower end of that range.", "The remaining notes are on the crystal's structure and ground state.", "The crystal lies 18 meV per atom above another structure of this formula, one from OQMD in space group P-3m1."]}, "run_times": {"this_property": ["Our DFT code, r²SCAN+rVV10 single point with density of states (6 atoms, 9×9×9 k-mesh, 17×17×17 k-mesh for the density of states): 27 s on 16 vCPUs (AMD EPYC)."]}}